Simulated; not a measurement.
{"material": "amorphous SiO₂/largely crystalline HfO₂ with an oxide layer of 75% Ac and 25% Ce", "family": "dipole layers between amorphous silica and largely crystalline hafnia", "design": {"dopant": "Ac", "codopant": "Ce", "share": 25}, "added_cations_1e14_per_cm2": {"Ac": 5.44, "Ce": 1.81}, "method": "Learned potentials made this structure. NEP89 quenched the two films, and PET-MAD relaxed them, and then, with every mass set to 25 u, melted the middle of the stack at 5000 K, held it at 3200 K for 4.5 ps, cooled it to 1400 K in 9 ps and then to 100 K, and relaxed it. r²SCAN at 500 eV (PAW, Γ point, dipole correction) then relaxed it for up to 12 steps, towards 0.12 eV/Å. Atoms tagged 0 stayed where the potentials put them, and those tagged 2 moved as one body. The undoped stacks' and crystalline oxides' values were calculated beforehand in the DFT code, with the same PAW files. A threshold shift is the vacuum step of a blank, which is the same stack with a layer of HfO₂, less this stack's.", "check_against_measurements": "This method missed its check: for six elements, differences between mean shifts were 0.32 V off, where 0.25 was allowed and predicting no change gives 0.44. That supports a large change's direction, and not its size. The other quantities are unchecked. No measured shift was compared for Ac. No measured shift was compared for Ce.", "limits": "There is no silicon channel, gate metal or fixed charge, and the layer was put at the interface by hand. The potentials have no explicit long-range electrostatics. PET-MAD's energies favour large dipoles more than r²SCAN's do, so it probably exaggerates differences between layers. The slab's free faces can set its gap. The melt's height is fixed by an assumed volume for each oxide, which the added thickness mostly repeats.", "note": "This is one small glass. Its step scatters from glass to glass by 0.6 to 1.2 V, depending on the layer, so only the mean of many is a prediction. A state's shares are as the DFT code divides it among the atoms, and another division would give other shares.", "zero_of_the_shifts": "The blank only adds HfO₂ to HfO₂, which should shift nothing, yet its vacuum step lies 0.26 ± 0.05 V from that of the stack with no layer, for an unknown cause. So the zero of these shifts is unsure by about that much, and those from the blank were mostly more negative than the measured ones.", "threshold_shift_of_all_cells_V": {"mean": -0.518, "standard_error": 0.067, "cells": 126, "mean_from_the_stack_with_no_layer": -0.249}, "r2SCAN": {"vacuum_step_hafnia_less_silica_eV": -1.494, "slab_gap_eV": 1.485, "highest_filled_state_shares": {"O": 0.94, "Si": 0.03, "Hf": 0.0, "Ac": 0.02, "Ce": 0.0}, "lowest_empty_state_shares": {"O": 0.03, "Si": 0.0, "Hf": 0.0, "Ac": 0.0, "Ce": 0.97}, "threshold_shift_V": 0.528, "largest_force_left_eV_per_angstrom": 0.112, "dopants": {"Ac": {"effective_coordination_number": 5.8, "oxygen_bond_angstrom": 2.549, "share_of_its_oxygens_on_Si": 0.6, "share_of_its_oxygens_on_Hf": 0.43}, "Ce": {"effective_coordination_number": 2.28, "oxygen_bond_angstrom": 1.986, "share_of_its_oxygens_on_Si": 0.6, "share_of_its_oxygens_on_Hf": 0.0}}, "Si_O_Si_bridges": 38, "oxygens_on_one_Si": 20, "O_O_bonds": 0}, "HSE06_on_that_structure": {"vacuum_step_hafnia_less_silica_eV": -1.588, "slab_gap_eV": 3.292}, "structure_from_the_learned_potentials": {"cell_angstrom": [10.5, 10.5, 30.0], "elements": "O Si Si Si O O O Si O O O O O O O Si O O Si Si O O Si O O Si O O Si O Si O Si O Si O O O Si O O O O O Si Si O O O Si O O O O Si O O Si O O O O O Si O Si O Si Si Si O O O O Hf O O O Hf Hf O Hf O Hf Hf O O Hf O O O O Hf O O O O Hf Hf O O O Hf O O Hf O O O O Hf O Hf Hf O O Hf Hf Hf O O O O O O O O O Hf O O Hf Hf Hf Hf O O O O Hf O O O O Ac O O Ac Ce O O O O Ac O O Ac O O O O Ac Ac Ce O", "tags": "000101011001010100111011011100010111100000010000100101010111101011000101121212111112222212121112122222221121222112121211212212111121221211222111111111111111111111111", "positions_angstrom": [[7.743, 0.365, 5.69], [9.655, 6.299, 8.309], [7.18, 1.645, 6.565], [4.825, 8.278, 16.565], [1.966, 5.513, 5.892], [2.682, 3.899, 9.778], [10.245, 7.582, 7.524], [1.958, 9.174, 10.397], [3.75, 7.131, 16.974], [6.762, 8.245, 5.496], [7.498, 1.3, 8.143], [0.726, 8.18, 10.68], [8.402, 5.485, 7.658], [9.679, 0.283, 10.299], [0.429, 5.288, 8.231], [1.626, 10.045, 14.643], [3.124, 0.401, 6.917], [3.268, 7.054, 7.655], [7.794, 7.706, 16.344], [6.908, 3.524, 13.951], [6.316, 7.664, 17.07], [9.973, 4.476, 5.939], [3.868, 7.036, 11.207], [6.962, 3.177, 12.331], [5.882, 6.712, 7.483], [1.421, 2.568, 14.784], [8.8, 8.534, 11.607], [7.186, 10.209, 10.309], [1.796, 0.036, 7.787], [5.55, 1.588, 6.366], [4.544, 6.226, 8.241], [8.08, 6.451, 15.381], [3.195, 3.532, 8.333], [9.313, 6.596, 9.855], [4.325, 8.713, 13.633], [1.644, 0.139, 11.033], [2.761, 9.092, 13.914], [1.057, 1.199, 8.681], [6.973, 10.341, 8.692], [4.412, 6.795, 5.356], [4.245, 4.676, 7.859], [9.366, 8.758, 5.505], [4.045, 2.17, 8.442], [3.773, 2.913, 18.473], [7.913, 9.271, 6.085], [8.308, 4.665, 6.261], [7.144, 5.593, 5.458], [2.264, 9.379, 8.832], [3.289, 8.545, 11.001], [2.872, 6.86, 6.077], [5.365, 10.351, 8.334], [4.662, 6.566, 9.853], [7.734, 9.245, 7.734], [10.095, 6.313, 12.332], [6.051, 6.814, 5.871], [0.443, 2.526, 10.975], [7.751, 3.126, 6.235], [8.582, 10.116, 11.265], [2.895, 5.964, 11.8], [6.248, 2.135, 18.818], [1.715, 9.925, 16.279], [1.903, 3.441, 7.321], [0.788, 3.582, 13.661], [0.908, 4.65, 6.798], [0.244, 2.406, 15.893], [9.916, 7.385, 11.171], [0.64, 10.018, 6.816], [0.274, 8.526, 6.324], [4.538, 0.976, 7.484], [0.588, 1.127, 10.242], [1.712, 7.989, 5.687], [8.263, 0.455, 12.592], [6.623, 9.264, 19.21], [2.324, 5.711, 22.822], [10.402, 2.032, 20.486], [10.297, 2.216, 22.616], [2.296, 4.968, 17.374], [2.325, 9.212, 22.825], [4.9, 2.254, 20.436], [4.817, 5.506, 20.574], [5.016, 7.986, 14.936], [10.134, 5.956, 20.552], [0.747, 7.224, 16.524], [3.79, 9.21, 24.222], [6.455, 0.468, 23.121], [7.57, 2.219, 22.823], [5.042, 5.717, 22.638], [6.455, 7.466, 23.121], [0.787, 8.95, 18.57], [5.085, 0.464, 24.595], [3.133, 5.977, 19.642], [7.901, 3.968, 24.639], [0.008, 9.2, 20.479], [6.276, 0.58, 20.982], [0.687, 4.02, 20.905], [7.567, 9.217, 22.826], [5.939, 4.762, 14.347], [3.79, 2.21, 24.223], [9.047, 2.216, 24.203], [10.339, 7.466, 24.57], [7.899, 0.469, 24.638], [10.296, 5.715, 22.615], [3.789, 5.711, 24.22], [5.042, 9.216, 22.639], [0.996, 7.459, 20.991], [2.171, 7.135, 18.272], [2.642, 7.46, 24.639], [1.108, 2.334, 18.935], [2.642, 3.961, 24.638], [5.086, 7.462, 24.596], [1.21, 0.461, 23.104], [8.741, 7.614, 17.676], [10.356, 8.908, 16.669], [1.21, 3.961, 23.101], [3.855, 0.567, 20.256], [2.642, 0.46, 24.643], [7.367, 3.911, 18.966], [9.047, 5.715, 24.203], [2.18, 4.069, 19.231], [6.198, 3.936, 20.93], [10.341, 3.962, 24.571], [8.344, 5.485, 19.802], [10.338, 0.466, 24.571], [5.086, 3.964, 24.597], [7.424, 5.75, 11.931], [5.043, 2.218, 22.64], [1.095, 0.398, 20.974], [4.558, 9.785, 16.926], [4.957, 9.356, 20.46], [5.94, 7.37, 20.877], [2.325, 2.21, 22.825], [7.323, 7.289, 19.265], [1.21, 7.462, 23.101], [9.046, 9.215, 24.203], [7.643, 0.608, 19.145], [7.569, 5.716, 22.824], [0.599, 5.74, 18.867], [8.669, 2.563, 19.679], [7.9, 7.465, 24.637], [6.455, 3.966, 23.121], [10.295, 9.216, 22.616], [3.508, 8.595, 19.32], [9.168, 0.214, 20.353], [8.088, 4.06, 17.191], [10.024, 4.886, 16.211], [8.286, 9.022, 15.587], [3.594, 3.822, 20.819], [9.348, 4.086, 11.942], [5.959, 1.167, 12.243], [8.962, 7.804, 20.378], [2.857, 3.151, 15.238], [5.949, 5.566, 18.841], [8.725, 0.306, 17.498], [2.689, 3.664, 11.981], [5.249, 9.952, 13.289], [0.056, 9.615, 14.613], [4.359, 4.448, 16.485], [8.51, 3.768, 14.276], [6.479, 2.07, 14.57], [1.766, 1.08, 14.123], [4.287, 1.947, 11.779], [8.675, 1.028, 15.172], [2.8, 0.523, 18.109], [6.986, 6.799, 13.391], [4.802, 7.51, 12.541]]}, "structure_after_r2SCAN": {"cell_angstrom": [10.5, 10.5, 30.0], "elements": "O Si Si Si O O O Si O O O O O O O Si O O Si Si O O Si O O Si O O Si O Si O Si O Si O O O Si O O O O O Si Si O O O Si O O O O Si O O Si O O O O O Si O Si O Si Si Si O O O O Hf O O O Hf Hf O Hf O Hf Hf O O Hf O O O O Hf O O O O Hf Hf O O O Hf O O Hf O O O O Hf O Hf Hf O O Hf Hf Hf O O O O O O O O O Hf O O Hf Hf Hf Hf O O O O Hf O O O O Ac O O Ac Ce O O O O Ac O O Ac O O O O Ac Ac Ce O", "tags": "000101011001010100111011011100010111100000010000100101010111101011000101121212111112222212121112122222221121222112121211212212111121221211222111111111111111111111111", "positions_angstrom": [[7.743, 0.365, 5.69], [9.655, 6.299, 8.309], [7.18, 1.645, 6.565], [5.118, 7.768, 16.456], [1.966, 5.513, 5.892], [2.682, 3.96, 9.761], [10.245, 7.582, 7.524], [1.979, 9.08, 10.387], [4.07, 6.59, 16.822], [6.762, 8.245, 5.496], [7.498, 1.3, 8.143], [0.757, 8.061, 10.675], [8.402, 5.485, 7.658], [9.693, 0.273, 10.292], [0.429, 5.288, 8.231], [1.755, 9.74, 14.538], [3.124, 0.401, 6.917], [3.268, 7.054, 7.655], [8.04, 7.417, 16.191], [7.094, 3.452, 13.903], [6.598, 7.134, 16.932], [9.973, 4.476, 5.939], [4.082, 7.039, 11.235], [7.053, 3.056, 12.303], [5.882, 6.712, 7.483], [1.57, 2.256, 14.591], [8.803, 8.518, 11.557], [7.198, 10.195, 10.303], [1.796, 0.036, 7.787], [5.55, 1.588, 6.366], [4.544, 6.226, 8.241], [8.434, 6.222, 15.179], [3.195, 3.532, 8.333], [9.3, 6.577, 9.845], [4.562, 8.619, 13.661], [1.647, 0.03, 11.033], [2.959, 8.831, 13.868], [1.057, 1.199, 8.681], [6.973, 10.341, 8.692], [4.412, 6.795, 5.356], [4.245, 4.676, 7.859], [9.366, 8.758, 5.505], [4.045, 2.17, 8.442], [4.178, 2.298, 18.404], [7.913, 9.271, 6.085], [8.308, 4.665, 6.261], [7.144, 5.593, 5.458], [2.264, 9.379, 8.832], [3.302, 8.435, 10.968], [2.872, 6.86, 6.077], [5.365, 10.351, 8.334], [4.747, 6.556, 9.825], [7.734, 9.245, 7.734], [9.932, 6.309, 12.362], [6.051, 6.814, 5.871], [0.568, 2.459, 10.986], [7.751, 3.126, 6.235], [8.596, 10.103, 11.25], [3.318, 5.914, 12.021], [6.693, 1.506, 18.672], [1.908, 9.734, 16.173], [1.903, 3.441, 7.321], [0.923, 3.407, 13.599], [0.908, 4.65, 6.798], [0.464, 2.14, 15.773], [9.902, 7.351, 11.161], [0.64, 10.018, 6.816], [0.274, 8.526, 6.324], [4.538, 0.976, 7.484], [0.641, 1.062, 10.254], [1.712, 7.989, 5.687], [8.284, 0.39, 12.608], [7.052, 8.69, 19.087], [2.753, 5.124, 22.689], [10.816, 1.467, 20.364], [10.726, 1.629, 22.482], [2.66, 4.394, 17.252], [2.754, 8.625, 22.692], [5.316, 1.693, 20.277], [5.239, 4.93, 20.416], [5.26, 7.656, 14.8], [10.532, 5.372, 20.413], [1.118, 6.836, 16.498], [4.22, 8.623, 24.089], [6.884, -0.12, 22.987], [8.0, 1.632, 22.69], [5.472, 5.13, 22.505], [6.884, 6.878, 22.988], [1.21, 8.467, 18.49], [5.515, -0.123, 24.462], [3.56, 5.389, 19.49], [8.33, 3.38, 24.506], [0.402, 8.622, 20.364], [6.752, 0.007, 20.867], [1.118, 3.452, 20.791], [7.997, 8.63, 22.692], [6.209, 4.76, 14.269], [4.22, 1.623, 24.089], [9.477, 1.629, 24.07], [10.769, 6.879, 24.437], [8.328, -0.118, 24.505], [10.725, 5.128, 22.482], [4.219, 5.124, 24.087], [5.472, 8.629, 22.506], [1.395, 6.877, 20.869], [2.522, 6.574, 18.132], [3.072, 6.873, 24.505], [1.486, 1.787, 18.817], [3.072, 3.374, 24.505], [5.515, 6.875, 24.462], [1.64, -0.126, 22.97], [9.043, 7.227, 17.481], [10.66, 8.575, 16.607], [1.64, 3.374, 22.967], [4.318, -0.013, 20.252], [3.071, -0.127, 24.51], [7.779, 3.3, 18.776], [9.477, 5.128, 24.07], [2.604, 3.496, 19.09], [6.641, 3.35, 20.783], [10.77, 3.375, 24.438], [8.82, 4.903, 19.476], [10.767, -0.122, 24.438], [5.515, 3.377, 24.463], [7.358, 5.643, 11.785], [5.473, 1.63, 22.506], [1.525, -0.182, 20.833], [4.85, 9.253, 16.893], [5.392, 8.764, 20.334], [6.389, 6.772, 20.746], [2.754, 1.622, 22.691], [7.729, 6.702, 19.085], [1.639, 6.875, 22.967], [9.476, 8.628, 24.07], [8.077, 0.016, 19.125], [7.999, 5.129, 22.69], [0.994, 5.202, 18.747], [9.077, 1.988, 19.58], [8.33, 6.878, 24.504], [6.884, 3.379, 22.988], [10.725, 8.628, 22.482], [3.925, 8.011, 19.267], [9.577, -0.349, 20.354], [8.461, 3.227, 16.974], [10.351, 4.602, 16.068], [8.268, 8.812, 15.478], [4.031, 3.255, 20.711], [9.431, 3.954, 11.854], [6.005, 1.066, 12.342], [9.37, 7.204, 20.218], [3.088, 2.759, 14.874], [6.383, 4.972, 18.689], [9.305, -0.334, 17.519], [2.87, 3.603, 11.974], [5.34, 9.998, 13.64], [0.253, 9.113, 14.572], [4.698, 3.855, 16.245], [8.699, 3.595, 14.17], [6.521, 2.121, 14.657], [1.726, 0.745, 13.918], [4.382, 1.765, 11.644], [8.763, 0.938, 15.375], [3.089, -0.11, 18.159], [7.271, 6.718, 13.27], [5.151, 7.722, 12.354]]}, "run_times": ["melt and quench of 2 cells with the learned potential PET-MAD, 64 runs (165 atoms): 2,107 to 7,137 s each on 4 vCPUs (AMD EPYC, Intel Xeon).", "r²SCAN relaxation, 128 runs (165 atoms): 450 to 18,720 s each on 16 vCPUs (AMD EPYC, Intel Xeon).", "HSE06 single point, 4 runs (165 atoms): 809 to 3,202 s each on 16 vCPUs (AMD EPYC, Intel Xeon)."]}